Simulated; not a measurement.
{"title": "SiH₃(g) + H* → SiH₄(g), at a surface Si atom on H-covered Si(111)", "sort": "abstraction by a radical", "process": "epitaxy on Si from the vapour, or its doping, pretreatment or contamination", "equation": "SiH₃(g) + H* → SiH₄(g)", "surface": "H-covered Si(111): unreconstructed. Each dangling bond bears H. The site is a surface Si atom. In the equation, * marks a group on the surface.", "molecules": ["the silyl radical"], "series": [{"series": "abstraction by a radical, as the reaction changes (crystal: Si; face: (111); cover of the other sites: H; at a surface Si atom)", "what_changes": "the reaction", "here": "SiH₃(g) + H* → SiH₄(g)"}, {"series": "abstraction by a radical, as the face changes (reaction: SiH₃(g) + H* → SiH₄(g); crystal: Si; cover of the other sites: H)", "what_changes": "the face", "here": "(111), at a surface Si atom"}, {"series": "abstraction by a radical, as the crystal changes (reaction: SiH₃(g) + H* → SiH₄(g); face: (111); cover of the other sites: H)", "what_changes": "the crystal", "here": "Si, at a surface Si atom"}], "method": {"slab": "The slab has 8 atomic layers, and was built at the bulk's r²SCAN+rVV10 lattice constants. Its lowest two layers are held, as is the underside's ending of H. The top's reconstruction and cover were chosen, and weren't tested against others. For this record DFT relaxed all but the 27 held atoms of the slab's 90 (Si₇₂H₁₈), in a periodic cell of 11.53 by 11.53 Å at 120° (1.15 nm²) that is 30 Å high. Any DFT that went into making the slab beforehand, as for its lattice constants, was done in our DFT code, another plane-wave PAW code.", "dft": "Plane-wave PAW DFT in VASP 6.6.1, with a cutoff of 500 eV, a 2×2 mesh of k-points shifted from Γ by 0.5 and 0.5 of a step, Gaussian smearing of 0.02 eV and a dipole correction. Each gas is one molecule in a box, at the same cutoff. The PAW datasets are VASP's H_GW and Si, whose projectors are applied in real space on slabs. Structures were converged on r²SCAN+rVV10's own forces, to 0.03 eV/Å unless a doubt says otherwise, by our optimiser, in which a learned potential only chooses the next point. Each energy is then a single point from a fresh start, with its total moment held at a whole number. Where a closed shell on a slab had orbitals that polarise easily, or a narrow gap, a start with opposed moments was tried too, and a triplet if that won, if the gap was narrow or, in r²SCAN+rVV10, if one atom had filled and empty levels close together. A molecule with a small gap was tried at other total moments. Other methods began from r²SCAN+rVV10's moments, and on a slab kept an open shell's total. The lowest state is given, and that search can miss a lower one. The values in HSE06-D3(BJ), rev-vdW-DF2 and RPBE are such single points on r²SCAN+rVV10's structures, and not those methods' own minima or saddles. RPBE has no dispersion term, so can put a state that dispersion binds, as it does a large adsorbed molecule, far too high. Short launches in RPBE start each run, seed its spins, and print the charges of r²SCAN+rVV10's orbitals, which they then hold still. Their energies and forces, of which VASP can warn, aren't used.", "search": "Paths were searched with the potential PET-MAD (PET-MAD-S 1.6, learned from r²SCAN without spin), with D3(BJ) added. From 1 choice of reacting atoms it relaxed 100 poses with the bonds half made, tried to climb from 6 of them to saddles, and drove the bonds from 10 other starts, and found 10 paths, repeats included. 3 of the lowest paths were then tried in DFT. The record gives one that runs downhill from the gas if there is one, and otherwise the lowest, preferring those without side reactions. A lower path, or another reaction altogether, may exist. Any barrier between the gas and the path's start wasn't searched for in DFT.", "clusters": "A value “on a cluster” is the slab's in HSE06-D3(BJ), plus the named method's less HSE06-D3(BJ)'s on H13Si5, which is cut from each structure around the reacting atoms, with H on its 9 cut bonds. A gas is its own cluster. Those runs are PySCF's, all-electron and scalar-relativistic (X2C), with density fitting and no counterpoise correction. The functionals are in x2c-TZVPPall with added diffuse functions, and the VV10 and rVV10 terms are evaluated on densities that were converged without them. CCSD(T) is on restricted Hartree–Fock orbitals in x2c-TZVPPall, with a frozen core, and without the empty natural orbitals that MP2 and HSE06 hardly fill. MP2 adds those orbitals and the step to x2c-QZVPPall with diffuse functions, without extrapolating. Whatever the cluster leaves out, such as most of a molecule's binding by dispersion, stays the hybrid's. As a test of the cut, the change from r²SCAN+rVV10 to HSE06-D3(BJ) in the reaction energy differs by 0.05 eV between cluster and slab, or 11% of that value. In six other cases, ωB97M-V's values on a cluster lay a mean 0.07 eV (6%) from its values on the whole slab in our DFT code, mostly binding more, and 0.19 eV (25%) for one adsorption.", "zero_point_terms": "They are harmonic, from the vibrations of 9 atoms at and around the reacting bonds, with all the others held. Each is for r²SCAN+rVV10's own states, and needn't suit a method whose value is between others. DFT's are from central differences of 0.03 Å, which soften the turning of an X–H, so that a free H₂'s or HF's reads up to about 200i cm⁻¹. "}, "known_errors": ["This sort of step missed our check against measurements. Against 3 measured activation energies for an H atom to take hydrogen from silicon or diamond, with zero-point terms added and the lowest of our mechanisms for each, r²SCAN+rVV10 was off by 0.15 eV on average (131% of their mean size), and too low in each. Most of that error is diamond's, as silicon has almost no barrier. These checks, and any counts of repeated searches, are from calculations in our DFT code, another code. On our DFT code's structures for 81 cases, VASP's barriers and energies differed from that code's by a mean 0.016 eV in r²SCAN+rVV10 (1.4% of their mean size), by 0.009 eV or less in HSE06-D3(BJ) and RPBE (under 1%), and by 0.031 eV in rev-vdW-DF2 (3%). In the 38 quickest of 64 cases that were repeated whole, r²SCAN+rVV10's values differed by a median 0.013 eV (1%). But three of those searches ended with another path or site, and had values up to fourfold, or 1.5 eV, apart.", "In 94 random steps of this kind, a second search with two to four times the tries found a path more than 0.1 eV lower, or one with no barrier, in 6, where barriers averaged 1.0 eV. Six slower ones hadn't ended, and neither search can find a mechanism that wasn't among its routes.", "In our DFT code, a finer k-mesh moved barriers and reaction energies by under 0.01 eV on average (under 1%), and by 0.17 eV at most.", "Energies are electronic ones, extrapolated to no smearing, with no zero-point, thermal or entropy terms and no spin–orbit coupling. They hold for this slab and coverage, and the slab's size wasn't varied for this case."], "reacting_bonds": {"site_and_mechanism": "the radical bonds to the H atom", "bonds_to_form": ["Si91–H89"], "bonds_to_break": ["Si5–H89"]}, "outcome": "No barrier was found along this path. DFT followed it downhill to the reacted state. It starts 0.14 eV below the reactants apart, with the gas's nearest atom 2.6 Å from one of the surface's. That took a rough scan of the bonds' lengths out of a shallow minimum, which rose by no more than 0.02 eV. The path's largest rise is from the path's end to the products apart.", "values": [{"quantity": "barrier from the path's start to its end", "definition": "No saddle was found, in r²SCAN+rVV10. The other methods didn't test that.", "eV": {"r²SCAN+rVV10": 0.0}}, {"quantity": "largest rise", "definition": "Each method's own largest rise from one state to a later one, between the reactants and the products, among the states that it calculated. In r²SCAN+rVV10 it's from the path's end to the products apart.", "eV": {"r²SCAN+rVV10": 0.14, "CCSD(T) on a cluster": 0.18, "HSE06-D3(BJ)": 0.23, "rev-vdW-DF2": 0.17, "RPBE": 0.07, "ωB97M-V on a cluster": 0.19}, "agreement": "The slab's 3 methods with dispersion span 0.09 eV, or 64% of r²SCAN+rVV10's value.", "zero_point_term_to_add_eV": {"r²SCAN+rVV10": -0.02}}, {"quantity": "adsorption energy", "definition": "The energy of the path's start less that of the reactants apart. It's negative where the gas binds, before it reacts. Only places near the reacting sites were searched.", "eV": {"r²SCAN+rVV10": -0.14, "CCSD(T) on a cluster": -0.16, "HSE06-D3(BJ)": -0.25, "rev-vdW-DF2": -0.19, "RPBE": 0.07, "ωB97M-V on a cluster": -0.18}, "agreement": "The slab's 3 methods with dispersion agree on the sign, and span 0.11 eV, or 79% of r²SCAN+rVV10's value. RPBE, without dispersion, has the opposite sign to r²SCAN+rVV10.", "zero_point_term_to_add_eV": {"r²SCAN+rVV10": 0.02}}, {"quantity": "reaction energy", "definition": "The energy of the products apart less that of the reactants apart. It's negative where the step releases energy. The surface after was relaxed from this path's end, and may not be in its lowest form.", "eV": {"r²SCAN+rVV10": -0.5, "CCSD(T) on a cluster": -0.56, "HSE06-D3(BJ)": -0.56, "rev-vdW-DF2": -0.53, "RPBE": -0.53, "ωB97M-V on a cluster": -0.58}, "agreement": "The slab's 3 methods with dispersion agree on the sign, and span 0.06 eV, or 12% of r²SCAN+rVV10's value. RPBE, without dispersion, has the same sign as r²SCAN+rVV10.", "zero_point_term_to_add_eV": {"r²SCAN+rVV10": 0.06}}, {"quantity": "reaction energy before anything leaves", "definition": "The energy of the path's end less that of the reactants apart.", "eV": {"r²SCAN+rVV10": -0.65, "CCSD(T) on a cluster": -0.74, "HSE06-D3(BJ)": -0.78, "rev-vdW-DF2": -0.7, "RPBE": -0.45, "ωB97M-V on a cluster": -0.77}, "agreement": "The slab's 3 methods with dispersion agree on the sign, and span 0.13 eV, or 20% of r²SCAN+rVV10's value. RPBE, without dispersion, has the same sign as r²SCAN+rVV10.", "zero_point_term_to_add_eV": {"r²SCAN+rVV10": 0.07}}, {"quantity": "desorption energy of what leaves", "definition": "The energy of the products apart less that of the path's end. It includes the surface's relaxation afterwards, and no barrier to it was searched for.", "eV": {"r²SCAN+rVV10": 0.14, "CCSD(T) on a cluster": 0.18, "HSE06-D3(BJ)": 0.23, "rev-vdW-DF2": 0.17, "RPBE": -0.09, "ωB97M-V on a cluster": 0.19}, "agreement": "The slab's 3 methods with dispersion agree on the sign, and span 0.09 eV, or 64% of r²SCAN+rVV10's value. RPBE, without dispersion, has the opposite sign to r²SCAN+rVV10.", "zero_point_term_to_add_eV": {"r²SCAN+rVV10": -0.02}}], "notes": ["HSE06-D3(BJ)'s exact exchange is on VASP's coarser grid (PRECFOCK = Fast). "], "states": {"about": "All of these are r²SCAN+rVV10's, unless a key names another method. An atom's number is its place in the cell, and a bonded neighbour is any atom within about 1.3 times the sum of the covalent radii, which at a saddle can be a mere contact. Energies count from the surface before the step, with any arriving gas far away. Stiff vibrations are the harmonic ones above 1300 cm⁻¹, of the atoms around the reacting bonds alone. An atom's moment is that within its Voronoi cell. A slab's gap and edges are those of the whole thin slab at its k-points, surface states and underside included, so they aren't the material's own. Those points omit Γ, so they can overstate even the slab's gap, and serve only to compare states. Where a molecule has no bound empty level, its LUMO is a state of its box. The dipole is the whole cell's, and is positive where its positive end is on top. Bader's charges are left out where their basins were doubtful, and on a slab with covalent bonds between like atoms, where their signs can mislead. Hirshfeld's are on another scale, and are usually several times smaller. ", "in_order": [{"state": "the surface before the step", "is": "a minimum", "lengths_Å": {"Si5–H89": 1.5}, "stiff_vibrations_per_cm": [2142], "bonded_neighbours_Å": {"Si5": "H89 1.50, Si18 2.35, Si17 2.35, Si14 2.35", "H89": "Si5 1.50"}, "hirshfeld_charges_e": {"Si5": 0.06, "H89": -0.07}, "gap_eV": {"r²SCAN+rVV10": 1.26, "HSE06-D3(BJ)": 1.68}, "band_edges_from_the_vacuum_eV": {"r²SCAN+rVV10": {"highest_filled": -5.0, "lowest_empty": -3.74}, "HSE06-D3(BJ)": {"highest_filled": -5.24, "lowest_empty": -3.56}}, "dipole_e_Å": 0.0}, {"state": "the arriving gas", "is": "a molecule of SiH₃", "stiff_vibrations_per_cm": [2203, 2241, 2242], "bonded_neighbours_Å": {"Si91": "H94 1.48, H92 1.48, H93 1.48"}, "hirshfeld_charges_e": {"Si91": 0.22}, "moments_muB": {"molecule": 1.0, "Si91": 0.73}, "homo_lumo_gap_eV": {"r²SCAN+rVV10": 2.7, "HSE06-D3(BJ)": 3.1}}, {"state": "the path's start", "is": "a minimum", "energy_eV": -0.14, "lengths_Å": {"Si91–H89": 2.56, "Si5–H89": 1.51}, "stiff_vibrations_per_cm": [1982, 2191, 2227, 2231], "bonded_neighbours_Å": {"Si5": "H89 1.51, Si14 2.34, Si18 2.35, Si17 2.35", "H89": "Si5 1.51", "Si91": "H94 1.48, H92 1.48, H93 1.48"}, "hirshfeld_charges_e": {"Si5": 0.06, "H89": -0.08, "Si91": 0.23}, "moments_muB": {"cell": 1.0, "Si91": 0.62}, "gap_eV": {"r²SCAN+rVV10": 1.26, "HSE06-D3(BJ)": 1.68}, "dipole_e_Å": -0.02}, {"state": "the path's end", "is": "a minimum", "energy_eV": -0.65, "lengths_Å": {"Si91–H89": 1.48, "Si5–H89": 3.02}, "stiff_vibrations_per_cm": [2197, 2229, 2237, 2239], "bonded_neighbours_Å": {"Si5": "Si14 2.33, Si18 2.33, Si17 2.33", "H89": "Si91 1.48", "Si91": "H92 1.48, H94 1.48, H93 1.48, H89 1.48"}, "hirshfeld_charges_e": {"Si5": 0.03, "H89": -0.08, "Si91": 0.28}, "moments_muB": {"cell": 1.0, "Si5": 0.61}, "gap_eV": {"r²SCAN+rVV10": 1.08, "HSE06-D3(BJ)": 1.45}, "dipole_e_Å": 0.0}, {"state": "the surface after the step", "is": "a minimum", "bonded_neighbours_Å": {"Si5": "Si14 2.33, Si18 2.33, Si17 2.33"}, "hirshfeld_charges_e": {"Si5": 0.02}, "moments_muB": {"cell": 1.0, "Si5": 0.67}, "gap_eV": {"r²SCAN+rVV10": 1.04, "HSE06-D3(BJ)": 1.43}, "band_edges_from_the_vacuum_eV": {"r²SCAN+rVV10": {"highest_filled": -5.02, "lowest_empty": -3.98}, "HSE06-D3(BJ)": {"highest_filled": -5.24, "lowest_empty": -3.81}}, "dipole_e_Å": -0.01}, {"state": "the leaving gas", "is": "a molecule of SiH₄", "lengths_Å": {"Si91–H89": 1.48}, "stiff_vibrations_per_cm": [2233, 2243, 2244, 2244], "bonded_neighbours_Å": {"H89": "Si91 1.48", "Si91": "H93 1.48, H92 1.48, H94 1.48, H89 1.48"}, "hirshfeld_charges_e": {"H89": -0.07, "Si91": 0.29}, "homo_lumo_gap_eV": {"r²SCAN+rVV10": 8.74, "HSE06-D3(BJ)": 9.0}}]}, "structures": {"about": "Positions in Å of the reacting groups and the atoms that hold them, with the vacuum along +z. The slab is periodic in its plane, so two bonded atoms may be printed a cell apart. The minima and saddles are r²SCAN+rVV10's.", "the path's start": "Si5 1.92 5.54 17.64; Si14 1.93 3.32 16.89; Si17 0.00 6.66 16.90; Si18 3.85 6.66 16.90; H89 1.92 5.52 19.15; Si91 2.52 6.57 21.41; H92 3.91 6.57 20.87; H93 2.53 6.53 22.89; H94 1.77 7.74 20.91", "the path's end": "Si5 1.92 5.54 17.58; Si14 1.92 3.32 16.89; Si17 -0.01 6.66 16.90; Si18 3.85 6.66 16.90; H89 1.94 7.02 20.22; Si91 2.46 7.69 21.44; H92 3.92 7.48 21.53; H93 1.80 7.11 22.63; H94 2.17 9.14 21.37"}, "run_times": ["relaxations with the learned potential PET-MAD and D3(BJ) (90 atoms): 23 s on 8 vCPUs (AMD EPYC).", "search for the step's paths with the learned potential PET-MAD and D3(BJ) (94 atoms): 832 s on 16 vCPUs (AMD EPYC).", "single points of a molecule or a capped cluster in HSE06-D3(BJ), ωB97M-V, r²SCAN+rVV10, in a triple-zeta basis, in PySCF, 6 runs (4 to 18 atoms): 19 to 277 s each on 8 vCPUs (AMD EPYC, Intel Xeon).", "CCSD(T) of a molecule or a capped cluster in a triple-zeta basis, with MP2 in a quadruple-zeta one, in PySCF, 3 runs (4 to 14 atoms): 11 to 53 s each on 8 vCPUs (AMD EPYC, Intel Xeon).", "CCSD(T) of a molecule or a capped cluster in a triple-zeta basis, with MP2 in a quadruple-zeta one, in PySCF, 3 runs (13 to 18 atoms): 152 to 527 s each on 16 vCPUs (AMD EPYC, Intel Xeon)."]}